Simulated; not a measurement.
{"formula": "CdAlCl4", "space_group": "P-1", "property": "infrared spectrum", "method": {"name": "r²SCAN+rVV10, from the harmonic vibrations at Γ and the Born charges, with the response to a field in r²SCAN", "program": "dft", "known_error": "In our tests of r²SCAN on 200 measured infrared and Raman lines of 41 crystals, half of the frequencies were within 1.6% and nine in ten within 7%, soft ones worst, but no intensity was compared with a measurement."}, "notes": ["By symmetry, the optical modes are 18Ag, seen in Raman spectra alone; and 15Au, seen in infrared spectra alone.", "Only a few kinds of bond are examined in naming a mode's motion, so it may also stretch others.", "The lines are at their harmonic, transverse frequencies. Stability away from Γ wasn't calculated. Intensities are areas, averaged over directions and for a mole of the formula as it's written. A relative one has the largest as 100, and is null where symmetry forbids the line. Only the main shares of the kinetic energy are given.", "The remaining notes are on the crystal's structure and ground state.", "The gap of a halide in r²SCAN+rVV10 is typically 25 to 35% too narrow, by our tests."], "caution": "Some of these results are doubtful; see the notes after them.", "values": {"infrared_active_lines": 15, "strongest_line_cm-1": 463, "its_intensity_km_per_mol": 316, "total_intensity_km_per_mol": 1095, "highest_polar_longitudinal_frequency_cm-1": 536, "lines": [{"frequency_cm-1": 24, "symmetry": "Ag", "relative_intensity": null, "raman_active": true, "kinetic_energy": "Cd 72%, Cl 23%"}, {"frequency_cm-1": 25, "symmetry": "Ag", "relative_intensity": null, "raman_active": true, "kinetic_energy": "Cd 71%, Cl 23%"}, {"frequency_cm-1": 55, "symmetry": "Au", "relative_intensity": 3, "raman_active": false, "kinetic_energy": "Cl 68%, Cd 29%"}, {"frequency_cm-1": 59, "symmetry": "Au", "relative_intensity": 5, "raman_active": false, "kinetic_energy": "Cl 64%, Cd 34%"}, {"frequency_cm-1": 61, "symmetry": "Au", "relative_intensity": 3, "raman_active": false, "kinetic_energy": "Cl 59%, Cd 36%"}, {"frequency_cm-1": 70, "symmetry": "Ag", "relative_intensity": null, "raman_active": true, "kinetic_energy": "Cl 78%"}, {"frequency_cm-1": 74, "symmetry": "Ag", "relative_intensity": null, "raman_active": true, "kinetic_energy": "Cl 77%, Cd 16%"}, {"frequency_cm-1": 81, "symmetry": "Ag", "relative_intensity": null, "raman_active": true, "kinetic_energy": "Cl 79%, Al 17%", "motion": "shifts AlCl₄ groups"}, {"frequency_cm-1": 89, "symmetry": "Au", "relative_intensity": 3, "raman_active": false, "kinetic_energy": "Cl 77%, Cd 21%"}, {"frequency_cm-1": 91, "symmetry": "Au", "relative_intensity": 4, "raman_active": false, "kinetic_energy": "Cl 76%, Cd 22%"}, {"frequency_cm-1": 98, "symmetry": "Ag", "relative_intensity": null, "raman_active": true, "kinetic_energy": "Cl 86%", "motion": "turns AlCl₄ groups"}, {"frequency_cm-1": 98, "symmetry": "Ag", "relative_intensity": null, "raman_active": true, "kinetic_energy": "Cl 87%", "motion": "turns AlCl₄ groups"}, {"frequency_cm-1": 102, "symmetry": "Ag", "relative_intensity": null, "raman_active": true, "kinetic_energy": "Cl 89%", "motion": "turns AlCl₄ groups"}, {"frequency_cm-1": 113, "symmetry": "Au", "relative_intensity": 0, "raman_active": false, "kinetic_energy": "Cl 71%, Cd 16%"}, {"frequency_cm-1": 151, "symmetry": "Au", "relative_intensity": 4, "raman_active": false, "kinetic_energy": "Cl 86%", "motion": "bends AlCl₄ groups"}, {"frequency_cm-1": 153, "symmetry": "Au", "relative_intensity": 5, "raman_active": false, "kinetic_energy": "Cl 86%", "motion": "bends AlCl₄ groups"}, {"frequency_cm-1": 156, "symmetry": "Ag", "relative_intensity": null, "raman_active": true, "kinetic_energy": "Cl 92%", "motion": "bends AlCl₄ groups"}, {"frequency_cm-1": 158, "symmetry": "Ag", "relative_intensity": null, "raman_active": true, "kinetic_energy": "Cl 90%", "motion": "bends AlCl₄ groups"}, {"frequency_cm-1": 175, "symmetry": "Ag", "relative_intensity": null, "raman_active": true, "kinetic_energy": "Cl 48%, Cd 47%"}, {"frequency_cm-1": 187, "symmetry": "Au", "relative_intensity": 18, "raman_active": false, "kinetic_energy": "Cl 86%", "motion": "bends AlCl₄ groups"}, {"frequency_cm-1": 187, "symmetry": "Ag", "relative_intensity": null, "raman_active": true, "kinetic_energy": "Cl 87%", "motion": "bends AlCl₄ groups"}, {"frequency_cm-1": 188, "symmetry": "Au", "relative_intensity": 19, "raman_active": false, "kinetic_energy": "Cl 87%", "motion": "bends AlCl₄ groups"}, {"frequency_cm-1": 190, "symmetry": "Ag", "relative_intensity": null, "raman_active": true, "kinetic_energy": "Cl 88%", "motion": "bends AlCl₄ groups"}, {"frequency_cm-1": 202, "symmetry": "Au", "relative_intensity": 24, "raman_active": false, "kinetic_energy": "Cl 85%", "motion": "bends AlCl₄ groups"}, {"frequency_cm-1": 242, "symmetry": "Ag", "relative_intensity": null, "raman_active": true, "kinetic_energy": "Cl 52%, Cd 48%", "motion": "stretches Cd–Cl"}, {"frequency_cm-1": 343, "symmetry": "Au", "relative_intensity": 0, "raman_active": false, "kinetic_energy": "Cl 99%", "motion": "stretches Al–Cl symmetrically"}, {"frequency_cm-1": 344, "symmetry": "Ag", "relative_intensity": null, "raman_active": true, "kinetic_energy": "Cl 100%", "motion": "stretches Al–Cl symmetrically"}, {"frequency_cm-1": 462, "symmetry": "Au", "relative_intensity": 99, "raman_active": false, "kinetic_energy": "Al 66%, Cl 34%", "motion": "stretches Al–Cl antisymmetrically"}, {"frequency_cm-1": 462, "symmetry": "Ag", "relative_intensity": null, "raman_active": true, "kinetic_energy": "Al 65%, Cl 35%", "motion": "stretches Al–Cl antisymmetrically"}, {"frequency_cm-1": 463, "symmetry": "Au", "relative_intensity": 100, "raman_active": false, "kinetic_energy": "Al 66%, Cl 34%", "motion": "stretches Al–Cl antisymmetrically"}, {"frequency_cm-1": 463, "symmetry": "Ag", "relative_intensity": null, "raman_active": true, "kinetic_energy": "Al 65%, Cl 35%", "motion": "stretches Al–Cl antisymmetrically"}, {"frequency_cm-1": 518, "symmetry": "Au", "relative_intensity": 57, "raman_active": false, "kinetic_energy": "Al 65%, Cl 35%", "motion": "stretches Al–Cl antisymmetrically"}, {"frequency_cm-1": 533, "symmetry": "Ag", "relative_intensity": null, "raman_active": true, "kinetic_energy": "Al 67%, Cl 33%", "motion": "stretches Al–Cl antisymmetrically"}]}, "structure": {"cell": {"a": 6.383, "b": 6.413, "c": 9.267, "alpha": 76.61, "beta": 83.77, "gamma": 60.19}, "sites": [["Cd", "2i", 0.0101, 0.0444, 0.356], ["Al", "2i", 0.3345, 0.4158, 0.2578], ["Cl", "2i", 0.028, 0.7682, 0.1715], ["Cl", "2i", 0.3171, 0.1411, 0.1688], ["Cl", "2i", 0.3334, 0.3343, 0.4923], ["Cl", "2i", 0.3417, 0.5701, 0.8249]], "relaxed_in": "r²SCAN+rVV10", "starting_structure": "a calculated one from the Materials Project"}, "ground_state": {"method": "r²SCAN+rVV10", "program": "dft", "energy_above_hull_meV_per_atom": 12, "magnetic_order": "none"}, "notes_on_the_results": {"notes": ["The second strongest line, at 462 cm⁻¹, is 99% as strong as the strongest, so a small error could make them change places.", "The Born charges, as means over directions and each element's atoms, are 1.57 for Cd, 2.40 for Al and −0.99 for Cl. A line's dipole needn't follow from the mean Born charges, since their principal values run from −1.67 to −0.45 for Cl."]}, "run_times": {"this_property": ["r²SCAN+rVV10 finite-difference Γ-point phonons with their ground state (12 atoms, 32 k-points): 1.8 min on 16 vCPUs (Intel Xeon).", "r²SCAN DFPT permittivity and Born charges with their ground state (12 atoms, 32 k-points, further k-points of its own for the field's response): 12 s on 16 vCPUs (AMD EPYC).", "Together these used 31 vCPU-minutes."]}}